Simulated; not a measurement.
{"property": "formation energy and charge levels of a defect in a 2D semiconductor or insulator", "host": "monolayer SnSe (puckered)", "formula": "SnSe", "defect": "an adatom of Al", "symbol": "Al_ad", "series": ["Adatoms on monolayer SnSe, with what is put in changing", "Monolayers with Al as an adatom, with the host changing"], "method": "Plane-wave PAW DFT in our DFT code, on a free-standing monolayer that repeats only in its plane, with no symmetry and no vibrations. r²SCAN+rVV10 made 93 rough relaxations in a cell of 48 sites at one k-point, from different sites, remade bonds, random moves and net spins, and from the lowest neutral shapes among 120 relaxations in the learned potential PET-MAD and in another. r²SCAN+rVV10 relaxed the lowest few at each charge in the main cell of 100 sites at Γ, and HSE06, which has no dispersion here, relaxed the lowest few of those, and each charge's shape at the next. r²SCAN+rVV10 also tried HSE06's lowest. rev-vdW-DF2 relaxed only r²SCAN+rVV10's lowest, or failing that HSE06's. Each of these three functionals has its own lattice, which is held. Forces were brought under 0.025 eV/Å. The charges from −2 to +2 were tried. The screened hybrid is a single point on HSE06's structure. It is r²SCAN with a share of exact exchange that follows the sheet's calculated screening, from 7% at short range to 100% at long range. Spin–orbit coupling is only in the values that name it, which are single points with any moment along the normal. Each listed charge's lowest state in the main cell was tested by our DFT code's search for lower electronic states. A charged cell is corrected to a lone defect by our own form of the dielectric-slab correction (after Komsa and others, Phys. Rev. X 4, 031044), with r²SCAN+rVV10's static polarisabilities and the far atoms' potentials.", "lab_check_and_known_error": "This kind missed its lab check for levels, sites and ionisation energies, and passed it for the type of doping. The levels were measured by tunnelling in Mo and W dichalcogenides on substrates, while these sheets are free, and are themselves uncertain by 0.1 to 0.35 eV. With spin–orbit shifts added, HSE06's one-electron levels missed 21 measured depths by 0.30 eV on average (14% of the gap, against a mark of 10%), mostly by being shallower, and ordered 87% of clearly different pairs rightly. Its charge transition levels missed 12 by 0.29 eV (15%), the screened hybrid's by 0.27 (14%), and both ordered only 55% rightly. HSE06 had the measured type of doping in 24 of 26 cases, and the site, shape or spin in 10 of 14, some of them measured on thicker crystals, and two hosts' ionisation energies missed by 3% on average. Before doubtful measurements were set aside those were 25 of 29, 10 of 15 and, for three hosts, 6%. No formation energy was checked against a measurement. In r²SCAN+rVV10, and mostly in Mo and W dichalcogenides, a cell about twice as large moved formation energies and levels by 0.02 eV on average (under 1% of the mean energy or gap), though a shallow carrier's can move by 0.2. In that functional VASP repeated 49 formation energies to 0.02 eV on average (0.7% of their mean size), and 99 levels to under 0.01 eV (0.3% of the gap). In 59 cases from across this kind, a search with three times the starts found an HSE06 state that was over 0.1 eV lower (4% of a typical gap) at 10 of 195 charges, by up to 0.85 eV, though at none in a Mo or W dichalcogenide.", "definitions": "A defect counts as named while its guests stay near their sites and no other atom leaves its own by most of a bond. Other defects of the same atoms, such as swaps, weren't searched in full. Charge transition levels are thermodynamic, between the lowest shapes and spins found at each charge, and include the weakly screened energy of charging a sheet in vacuum. Of the band gaps, only the screened hybrid's and G₀W₀'s have that energy too, so a level just beyond another method's edge (a negative depth) can be inside a free sheet's gap. The screened hybrid's depths can be a few tenths of an eV too large, as its gap is mostly wider than G₀W₀'s and lacks spin–orbit coupling. A substrate or a dielectric would narrow the gap, and make donors and acceptors shallower. A carrier spreads over the cell if its mean weight on the outer half of the atoms is over 60% of that on all. A charge that is only such a carrier isn't counted, and a method that doesn't hold a charge has no value for its levels. A defect that is positive at mid-gap acts as a donor, and one that is negative as an acceptor, while a neutral one may still be a deep trap. There two charges are given where a level lies within 0.1 eV, and a neutral defect's spread carrier counts as given up. The screening length is 2π times the in-plane polarisability. One-electron levels are Kohn–Sham eigenvalues above that method's valence band, aligned by the far atoms with no charge correction. They're among the ten bands on either side of the last filled one, less those that spread over the cell. Without spin or spin–orbit coupling each holds two electrons. HSE06's solid reservoirs have r²SCAN+rVV10's cells, which are scaled to its own minimum unless they hold layers, chains or molecules. In a limit that is rich in one of the host's elements, the monolayer sets the other's, and no further compound is considered. A method in which the monolayer is unstable against its elements has no such limits. Heights count from the bent sheet, and nearest atoms are in Å from the defect's middle, with z along the normal. Moments are Hirshfeld's. A small v is a vacancy.", "notes": ["Al_ad(0) ended with another shape in rev-vdW-DF2 than it started with.", "In HSE06 the level to the charge -2 lies well inside the conduction band, and isn't listed."], "host_values": {"lattice_constants_Å": {"HSE06": [4.196, 4.51], "r²SCAN+rVV10": [4.168, 4.492], "rev-vdW-DF2": [4.267, 4.393]}, "bonds_in_HSE06_Å": {"Sn–Se": [2.69, 2.82]}, "band_gap_eV": {"HSE06": 1.6, "screened hybrid": 2.19, "r²SCAN+rVV10": 1.39, "rev-vdW-DF2": 1.01, "r²SCAN+rVV10 with spin–orbit coupling": 1.3, "G₀W₀ from r²SCAN, on HSE06's structure": 2.22}, "valence_band_from_the_vacuum_eV": {"HSE06": -4.77, "screened hybrid": -5.08, "r²SCAN+rVV10": -4.65, "rev-vdW-DF2": -4.53, "r²SCAN+rVV10 with spin–orbit coupling": -4.64}, "static_screening_length_in_r²SCAN+rVV10_Å": 116.7, "carriers_trapped_by_the_perfect_sheet": {"about": "In the same cells and methods, the sheet with no defect was searched for a pair of holes or of electrons that traps itself, from joined atoms and broken bonds, and in HSE06 for a single carrier, from a few distortions. A positive depth means that they are lower trapped than in the band, and a negative one that the state is metastable. No barrier to trapping was calculated, and none of this was checked against a measurement.", "states": [{"carriers": "two electrons", "structure_in_HSE06": "Of the host's atoms, these have drawn together: Se–Sn from 3.37 to 2.87 Å, Se–Sn from 3.37 to 2.95 Å and Sn–Sn from 4.20 to 3.13 Å. Of the host's atoms, these have drawn apart: Se–Sn from 2.82 to 3.43 Å (×2). The sheet bends by 0.4 Å across the cell.", "transition": "(0/-2)", "below_the_conduction_band_eV": {"HSE06": -0.22, "screened hybrid": 0.1, "r²SCAN+rVV10": -0.31}}]}, "formation_energy_eV_per_formula_unit": {"HSE06": -0.79, "r²SCAN+rVV10": -0.65, "rev-vdW-DF2": -0.69}}, "formation_energy_when_neutral_eV": {"caution": "Some of these results are doubtful; see the notes after them.", "from fcc Al": {"HSE06": 1.82, "r²SCAN+rVV10": 1.85, "rev-vdW-DF2": 1.5}, "notes_on_the_results": {"caution": ["In rev-vdW-DF2 a carrier spreads over the cell, unlike in HSE06."]}}, "energy_released_as_the_free_neutral_atom_joins_the_sheet_eV": {"HSE06": 1.61, "r²SCAN+rVV10": 1.89, "rev-vdW-DF2": 1.85}, "charge_with_the_Fermi_level_at_mid_gap": {"HSE06": "+1", "screened hybrid": "+1", "r²SCAN+rVV10": "+1", "rev-vdW-DF2": "+1"}, "charges_stable_within_the_gap": {"HSE06": [1, -1], "screened hybrid": [2, 1, -1]}, "charge_transition_levels": [{"transition": "(+2/+1)", "from_the_vacuum_eV": {"HSE06": -4.91, "screened hybrid": -4.87, "r²SCAN+rVV10": -4.91, "rev-vdW-DF2": -5.13, "r²SCAN+rVV10 with spin–orbit coupling": -4.92}, "above_the_valence_band_eV": {"HSE06": -0.13, "screened hybrid": 0.21, "r²SCAN+rVV10": -0.26, "rev-vdW-DF2": -0.6, "r²SCAN+rVV10 with spin–orbit coupling": -0.27}, "below_the_conduction_band_eV": {"HSE06": 1.73, "screened hybrid": 1.98, "r²SCAN+rVV10": 1.64, "rev-vdW-DF2": 1.61, "r²SCAN+rVV10 with spin–orbit coupling": 1.57}}, {"transition": "(+1/0)", "caution": "Some of these results are doubtful; see the notes after them.", "from_the_vacuum_eV": {"HSE06": -3.48, "screened hybrid": -3.56, "r²SCAN+rVV10": -3.61, "rev-vdW-DF2": -3.72, "r²SCAN+rVV10 with spin–orbit coupling": -3.63}, "above_the_valence_band_eV": {"HSE06": 1.29, "screened hybrid": 1.53, "r²SCAN+rVV10": 1.04, "rev-vdW-DF2": 0.82, "r²SCAN+rVV10 with spin–orbit coupling": 1.01}, "below_the_conduction_band_eV": {"HSE06": 0.31, "screened hybrid": 0.66, "r²SCAN+rVV10": 0.35, "rev-vdW-DF2": 0.19, "r²SCAN+rVV10 with spin–orbit coupling": 0.29}, "notes_on_the_results": {"caution": ["In rev-vdW-DF2 a carrier spreads over the cell, unlike in HSE06. In HSE06 the charge 0 is never the lowest (negative U)."]}}, {"transition": "(0/-1)", "caution": "Some of these results are doubtful; see the notes after them.", "from_the_vacuum_eV": {"HSE06": -3.56, "screened hybrid": -3.63, "r²SCAN+rVV10": -3.49, "rev-vdW-DF2": -3.47, "r²SCAN+rVV10 with spin–orbit coupling": -3.51}, "above_the_valence_band_eV": {"HSE06": 1.21, "screened hybrid": 1.45, "r²SCAN+rVV10": 1.16, "rev-vdW-DF2": 1.07, "r²SCAN+rVV10 with spin–orbit coupling": 1.14}, "below_the_conduction_band_eV": {"HSE06": 0.39, "screened hybrid": 0.74, "r²SCAN+rVV10": 0.23, "rev-vdW-DF2": -0.05, "r²SCAN+rVV10 with spin–orbit coupling": 0.16}, "notes_on_the_results": {"caution": ["In rev-vdW-DF2 a carrier spreads over the cell, unlike in HSE06. In HSE06 the charge 0 is never the lowest (negative U)."]}}, {"transition": "(+1/-1)", "from_the_vacuum_eV": {"HSE06": -3.52, "screened hybrid": -3.59, "r²SCAN+rVV10": -3.55, "rev-vdW-DF2": -3.59, "r²SCAN+rVV10 with spin–orbit coupling": -3.57}, "above_the_valence_band_eV": {"HSE06": 1.25, "screened hybrid": 1.49, "r²SCAN+rVV10": 1.1, "rev-vdW-DF2": 0.94, "r²SCAN+rVV10 with spin–orbit coupling": 1.07}, "below_the_conduction_band_eV": {"HSE06": 0.35, "screened hybrid": 0.7, "r²SCAN+rVV10": 0.29, "rev-vdW-DF2": 0.07, "r²SCAN+rVV10 with spin–orbit coupling": 0.23}}], "agreement_of_the_methods": "HSE06, r²SCAN+rVV10 and rev-vdW-DF2 agree on the sign of the formation energy from the elements, and span 0.35 eV, or 19% of the largest. HSE06, screened hybrid, r²SCAN+rVV10 and rev-vdW-DF2 agree on its charge at mid-gap. From the vacuum, the 4 functionals' (+2/+1) levels span 0.26 eV, or 16% of HSE06's gap. From the vacuum, the 4 functionals' (+1/0) levels span 0.24 eV, or 15% of HSE06's gap. From the vacuum, the 4 functionals' (0/-1) levels span 0.16 eV, or 10% of HSE06's gap. From the vacuum, the 4 functionals' (+1/-1) levels span 0.07 eV, or 4% of HSE06's gap.", "states": [{"charge": 2, "method": "HSE06", "net_spin_μB": 1, "structure": "One Al lies 0.99 Å beyond the sheet's outer plane of atoms, with 2 Se at 2.43 Å and 1 Sn at 2.68 Å.", "largest_moments_μB": ["Al 0.59", "Sn 0.06", "Sn 0.06", "Se 0.05", "Se 0.05", "Sn 0.05"], "Bader_charges_e": ["Al +1.44"], "one_electron_levels_in_the_gap_eV": {"HSE06": ["1.17: down, empty, 35% on Sn, 34% on Al, 31% on Se"], "r²SCAN+rVV10 with spin–orbit coupling": ["0.93: empty"]}, "charge_correction_eV": 1.77, "nearest_atoms": ["Al 0.00 0.00 2.40", "Se 2.00 0.82 1.30", "Se -2.00 0.82 1.30", "Sn 0.00 -2.37 1.15", "Sn 0.00 3.11 1.37", "Se 0.00 -1.64 -1.36"]}, {"charge": 1, "method": "HSE06", "net_spin_μB": 0, "structure": "One Al lies 1.56 Å beyond the sheet's outer plane of atoms, in a hollow, with 2 Se at 2.72 Å and 1 Sn at 2.86 Å.", "Bader_charges_e": ["Al +0.79"], "one_electron_levels_in_the_gap_eV": {"HSE06": [], "r²SCAN+rVV10 with spin–orbit coupling": []}, "charge_correction_eV": 0.44, "nearest_atoms": ["Al 0.00 0.00 2.92", "Se 2.00 0.58 1.17", "Se -2.00 0.58 1.17", "Sn 0.00 -2.30 1.21", "Sn 0.00 2.72 1.31"], "next_states_found": [{"higher_by_eV": {"HSE06": 0.09}, "net_spin_μB": 0, "structure": "One Al lies 1.69 Å beyond the sheet's outer plane of atoms, with 1 Se at 2.53 Å and 2 Sn at 3.01 Å."}]}, {"charge": 0, "method": "HSE06", "net_spin_μB": 1, "structure": "One Al lies 1.66 Å beyond the sheet's outer plane of atoms, with 1 Se at 2.51 Å and 2 Sn at 2.93 and 2.96 Å.", "largest_moments_μB": ["Al 0.19", "Sn 0.13", "Sn 0.10"], "Bader_charges_e": ["Al +0.64"], "one_electron_levels_in_the_gap_eV": {"HSE06": ["1.13: up, filled, 52% on Sn, 31% on Se, 17% on Al"], "r²SCAN+rVV10 with spin–orbit coupling": ["0.93: filled"]}, "nearest_atoms": ["Al 0.00 0.00 3.08", "Se 0.04 1.57 1.12", "Sn -1.91 -1.42 1.38", "Sn 2.01 -1.40 1.43", "Se 0.05 -3.39 1.20"], "next_states_found": [{"higher_by_eV": {"HSE06": 0.02}, "net_spin_μB": 1, "structure": "One Al lies 1.53 Å beyond the sheet's outer plane of atoms, in a hollow, with 2 Se at 2.69 Å and 1 Sn at 2.85 Å."}]}, {"charge": -1, "method": "HSE06", "net_spin_μB": 0, "structure": "One Al lies 1.31 Å beyond the sheet's outer plane of atoms, in a hollow, with 2 Se at 2.68 and 2.76 Å and 1 Sn at 2.81 Å. Of the host's atoms, these have drawn together: Se–Sn from 3.37 to 2.74 Å, Se–Sn from 3.37 to 2.85 Å, Se–Sn from 3.37 to 2.88 Å and Sn–Sn from 4.20 to 2.95 Å. Of the host's atoms, these have drawn apart: Se–Sn from 2.82 to 3.40 Å (×2). The sheet bends by 0.4 Å across the cell.", "Bader_charges_e": ["Al +0.72"], "one_electron_levels_in_the_gap_eV": {"HSE06": ["0.51: filled, 56% on Sn, 26% on Se, 18% on Al"], "r²SCAN+rVV10 with spin–orbit coupling": ["0.48 (×2): filled"]}, "charge_correction_eV": 0.48, "nearest_atoms": ["Al 0.00 0.00 2.44", "Se -1.87 0.98 0.79", "Se 2.12 0.90 0.93", "Sn 0.29 -2.05 0.54", "Sn 0.14 2.92 1.19"], "next_states_found": [{"higher_by_eV": {"HSE06": 0.15}, "net_spin_μB": 0, "structure": "One Al lies 1.66 Å beyond the sheet's outer plane of atoms, with 1 Se at 2.51 Å and 2 Sn at 2.84 Å. Of the host's atoms, these have drawn apart: Se–Sn from 2.82 to 3.36 Å (×2). The sheet bends by 0.3 Å across the cell."}, {"higher_by_eV": {"HSE06": 0.47}, "net_spin_μB": 2, "structure": "One Al lies 1.54 Å beyond the sheet's outer plane of atoms, with 1 Se at 2.49 Å and 2 Sn at 2.89 Å. Of the host's atoms, these have drawn together: Se–Sn from 3.37 to 2.96 Å (×2). The sheet bends by 0.2 Å across the cell."}]}], "lowest_neutral_shapes_of_the_search": [{"method": "r²SCAN+rVV10, roughly, in the small cell", "above_the_lowest_eV": 0.0, "net_spin_μB": 1, "structure": "One Al lies 1.62 Å beyond the sheet's outer plane of atoms, with 1 Se at 2.49 Å and 2 Sn at 2.87 and 2.92 Å."}, {"method": "r²SCAN+rVV10, roughly, in the small cell", "above_the_lowest_eV": 0.02, "net_spin_μB": 1, "structure": "One Al lies 0.82 Å beyond the sheet's outer plane of atoms, in a hollow, with 2 Se at 2.48 Å and 1 Sn at 2.69 Å. Of the host's atoms, these have drawn together: Se–Sn from 3.36 to 2.73 Å (×2), Se–Sn from 3.36 to 2.82 Å, Se–Sn from 3.36 to 2.83 Å and Sn–Sn from 4.23 to 2.94 Å. Of the host's atoms, these have drawn apart: Se–Sn from 2.81 to 3.31 Å, Se–Sn from 2.81 to 3.34 Å and Se–Sn from 2.81 to 3.49 Å. The sheet bends by 0.3 Å across the cell."}, {"method": "r²SCAN+rVV10, roughly, in the small cell", "above_the_lowest_eV": 0.07, "net_spin_μB": 1, "structure": "One Al lies 1.44 Å beyond the sheet's outer plane of atoms, with 2 Se at 2.63 and 2.67 Å and 2 Sn at 2.88 and 2.99 Å. Of the host's atoms, these have drawn together: Se–Sn from 3.36 to 2.89 Å and Se–Sn from 3.36 to 2.96 Å."}, {"method": "r²SCAN+rVV10, roughly, in the small cell", "above_the_lowest_eV": 0.17, "net_spin_μB": 1, "structure": "One Al lies 1.59 Å beyond the sheet's outer plane of atoms, with 1 Se at 2.49 Å and 2 Sn at 2.91 Å. Of the host's atoms, these have drawn together: Se–Sn from 3.36 to 2.93 Å. Of the host's atoms, these have drawn apart: Se–Sn from 2.81 to 3.50 Å."}], "run_times": ["r²SCAN+rVV10 single point in our DFT code (48 atoms): 23 s on 4 vCPUs (AMD EPYC).", "r²SCAN+rVV10 rough relaxations of the search, up to eight in turn, in our DFT code, 17 runs (49 atoms): 95 to 6,840 s each on 4 vCPUs (AMD EPYC 9755).", "relaxations with a learned potential, and not DFT (49 atoms): 3 s on one shared H100.", "relaxations with the learned potential PET-MAD, and not DFT (49 atoms): 62 s on 16 vCPUs (Intel Xeon).", "r²SCAN+rVV10 single point in our DFT code, 7 runs (100 to 101 atoms): 43 to 192 s each on 16 vCPUs (AMD EPYC, AMD EPYC 9755, Intel Xeon 6975P-C).", "r²SCAN+rVV10 relaxation in our DFT code, 11 runs (101 atoms): 152 to 597 s each on 16 vCPUs (AMD EPYC 9755, Intel Xeon 6975P-C).", "HSE06 single point in our DFT code (100 atoms): 12 s on one H200.", "HSE06 relaxation in our DFT code, 19 runs (101 atoms): 14 to 46 s each on one H100.", "r²SCAN+rVV10 rough relaxations of the search, up to eight in turn, in our DFT code, in which at least one calculation stopped for want of memory (49 atoms): 4,695 s on 4 vCPUs (AMD EPYC 9755).", "r²SCAN+rVV10 rough relaxations of the search, up to eight in turn, in our DFT code (49 atoms): 1,372 s on 16 vCPUs (AMD EPYC 9755).", "HSE06 search for a lower electronic state in our DFT code, 7 runs (101 atoms): 34 to 55 s each on one H100.", "r²SCAN+rVV10 search for a lower electronic state in our DFT code, 7 runs (101 atoms): 290 to 452 s each on 16 vCPUs (AMD EPYC 9755, Intel Xeon 6975P-C).", "screened hybrid single point in our DFT code (100 atoms): 36 s on one H200.", "screened hybrid single point with a search for a lower electronic state in our DFT code, 5 runs (101 atoms): 46 to 118 s each on one H100.", "rev-vdW-DF2 single point in our DFT code (100 atoms): 33 s on 16 vCPUs (AMD EPYC).", "rev-vdW-DF2 relaxation with a search for a lower electronic state in our DFT code, 5 runs (101 atoms): 138 to 1,082 s each on 16 vCPUs (AMD EPYC 9755, Intel Xeon 6975P-C, Intel Xeon Platinum 8488C).", "r²SCAN+rVV10 spin–orbit single point in our DFT code (100 atoms): 15 s on one H200.", "r²SCAN+rVV10 spin–orbit single point with a search for a lower electronic state in our DFT code, 5 runs (101 atoms): 13 to 36 s each on one H100."]}